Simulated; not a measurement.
{"formula": "Al2GeTe4", "space_group": "I-4", "property": "Seebeck coefficient against doping and temperature", "of": {"carriers": "holes"}, "method": {"name": "Boltzmann equation at a constant relaxation time, on r²SCAN's bands with spin–orbit coupling and without rVV10", "program": "The DFT code and BoltzTraP2 26.3.1", "known_error": "In our tests on 18 doped crystals with gaps under 1 eV in r²SCAN, it missed 76 measured coefficients by 24 μV/K in the median, and nine in ten by under 100."}, "notes": ["Each mass is that of one parabolic band with as many holes and the same conductivity or Seebeck coefficient. Those are of the holes alone, and count the undoped crystal's own among them.", "The values without an axis are for grains of all orientations side by side.", "While one sign of carrier conducts, the coefficient depends on how the relaxation time changes with energy, and not on its length. The second set of values has scattering in proportion to the density of states, which in doped crystals missed measurements by more, nearly always falling short, and sometimes had the wrong sign.", "The highest power factor is sought among the dopings of 10¹⁷ to 10²¹ per cm³ that give the coefficient the carriers' own sign, and leave the Fermi level within 0.5 eV of the gap.", "Doping only moves the Fermi level in the static crystal's bands, which is crude at 10²¹ per cm³. Phonon drag and polarons are left out, and whether the crystal can be so doped or so heated isn't calculated.", "The remaining notes are on the crystal's structure and ground state.", "Without spin–orbit coupling, a narrow gap in r²SCAN+rVV10 of a compound of Sb, Te, Hg or Tl can be too wide as well as too narrow."], "caution": "Some of these results are doubtful; see the notes after them.", "values": {"net_doping_per_cm3": [1e+18, 1e+19, 1e+20, 1e+21], "seebeck_coefficient_microvolt_per_K": {"300 K": [582, 384, 192, 41], "600 K": [555, 454, 259, 77], "900 K": [109, 369, 293, 103]}, "seebeck_coefficient_with_scattering_by_density_of_states_microvolt_per_K": {"300 K": [553, 356, 167, 34], "600 K": [413, 430, 238, 62], "900 K": [-75, 256, 271, 83]}, "seebeck_coefficient_by_axis_microvolt_per_K": {"a": {"300 K": [584, 386, 194, 42], "600 K": [556, 456, 260, 77], "900 K": [109, 370, 294, 103]}, "c": {"300 K": [559, 361, 168, 34], "600 K": [532, 430, 236, 73], "900 K": [106, 357, 279, 106]}}, "conductivity_over_relaxation_time_1e18_per_ohm_m_s": {"300 K": [0.049, 0.49, 4.9, 43], "600 K": [0.054, 0.47, 4.6, 41], "900 K": [0.34, 0.56, 4.3, 39]}, "conductivity_over_relaxation_time_by_axis_1e18_per_ohm_m_s": {"a": {"300 K": [0.069, 0.69, 6.8, 62], "600 K": [0.076, 0.66, 6.5, 59], "900 K": [0.49, 0.79, 6.2, 55]}, "c": {"300 K": [0.0099, 0.098, 0.9, 5.3], "600 K": [0.0088, 0.076, 0.72, 5.2], "900 K": [0.051, 0.082, 0.63, 5.0]}}, "undoped_seebeck_coefficient_microvolt_per_K": {"300 K": 152, "600 K": 86, "900 K": 54}, "undoped_seebeck_coefficient_with_scattering_by_density_of_states_microvolt_per_K": {"300 K": -508, "600 K": -220, "900 K": -121}, "undoped_seebeck_coefficient_by_axis_microvolt_per_K": {"a": {"300 K": 150, "600 K": 87, "900 K": 54}, "c": {"300 K": 188, "600 K": 76, "900 K": 53}}, "undoped_conductivity_over_relaxation_time_1e18_per_ohm_m_s": {"300 K": 2.5e-05, "600 K": 0.026, "900 K": 0.34}, "undoped_conductivity_over_relaxation_time_by_axis_1e18_per_ohm_m_s": {"a": {"300 K": 3.5e-05, "600 K": 0.037, "900 K": 0.48}, "c": {"300 K": 4.9e-06, "600 K": 0.0044, "900 K": 0.05}}, "undoped_carriers_of_each_sign_per_cm3": {"300 K": 280000000000000.0, "600 K": 3e+17, "900 K": 4.1e+18}, "fermi_level_below_the_valence_band_top_eV": {"300 K": [-0.11, -0.05, 0.02, 0.19], "600 K": [-0.27, -0.16, -0.03, 0.18], "900 K": [-0.34, -0.27, -0.09, 0.17]}, "conductivity_mass_in_electron_masses": {"300 K": [0.57, 0.57, 0.58, 0.66], "600 K": [0.61, 0.61, 0.61, 0.69], "900 K": [0.65, 0.65, 0.65, 0.73]}, "seebeck_mass_in_electron_masses": {"300 K": [2.0, 2.0, 1.9, 1.4], "600 K": [1.7, 1.7, 1.7, 1.3], "900 K": [1.5, 1.5, 1.5, 1.2]}, "highest_power_factor_over_relaxation_time_1e10_W_per_m_K2_s": {"300 K": 19, "600 K": 38, "900 K": 52}, "doping_at_that_power_factor_per_cm3": {"300 K": 2e+20, "600 K": 3e+20, "900 K": 4e+20}, "seebeck_coefficient_at_that_power_factor_microvolt_per_K": {"300 K": 156, "600 K": 167, "900 K": 175}, "gap_of_these_bands_eV": 0.62}, "structure": {"cell": {"a": 6.385, "c": 11.414}, "sites": [["Al", "2a", 0, 0, 0], ["Al", "2c", 0, 0.5, 0.25], ["Ge", "2b", 0, 0, 0.5], ["Te", "8g", 0.2257, 0.2365, 0.8604]], "relaxed_in": "r²SCAN+rVV10", "starting_structure": "a calculated one from the Open Quantum Materials Database"}, "ground_state": {"method": "r²SCAN+rVV10", "program": "dft", "energy_above_hull_meV_per_atom": 98, "magnetic_order": "none"}, "notes_on_the_results": {"notes": ["The undoped crystal's own electrons and holes change the coefficient by 10 μV/K or more up to 10¹⁸ per cm³ at 600 K and up to 10¹⁹ at 900 K, and the second set's often at heavier doping and lower temperature too. Those values hang on the gap, and on giving electrons and holes the same relaxation time. r²SCAN usually makes a gap too narrow. HSE06 gives these bands a gap of 0.88 eV.", "The bands have a gap of 0.62 eV, against a gap of 0.62 eV without spin–orbit coupling.", "Within 0.3 eV of their top, the valence bands have maxima at the zone-boundary point k = (0.5, 0, 0.5) (2 valleys, in one spin–orbit branch) and at the zone-boundary point k = (0.5, 0, 0.5) (4 valleys, in one spin–orbit branch). Here k is in the reciprocal axes of the conventional cell. Valleys with a barrier of under 15 meV between them count as one. Where the coupling parts the spins, a valley that is named for a point may lie beside it. Where two bands cross, the interpolation can make the crossing look like a valley.", "The sums count the calculated bands' states within 1.2 eV of the band edges, with BoltzTraP2's limit on the Fermi function's argument (fd._FD_XMAX) set to 60. For the second set, our script finds the mean squared velocity at each energy in bins of 0.005 meV, on up to eight randomly shifted k-meshes.", "BoltzTraP2 interpolated the bands from 416 k-points that symmetry leaves distinct, and misses further points near the edges by about 1 meV. As a check, the sums were repeated with those further points in the interpolation, with other random shifts. That changes the given tables of Seebeck coefficients and conductivities by 8% or less, with a coefficient's size taken as at least 86 μV/K and at most 500.", "The undoped values hang on the gap, and the coefficient above all on the assumption that electrons and holes have the same relaxation time. At 300, 600 and 900 K the two sets disagree even in its sign, so the bands alone don't settle it. At 300 K they hold only for a perfect crystal, since a real one's defects can outnumber so few carriers."]}, "run_times": {"this_property": ["r²SCAN single point, 2 runs (7 atoms): 6 s (36 k-points) and 12 s (200 k-points) on 4 vCPUs (AMD EPYC).", "r²SCAN single point with band energies, 2 runs (7 atoms, 5×5×5 k-mesh): 13 s (bands at 88 k-points) and 14 s (bands at 30 k-points) on 4 vCPUs (AMD EPYC).", "r²SCAN+SOC single point with band energies, 3 runs (7 atoms, 75 k-points): from 22 s (bands at 34 k-points) to 57 s (bands at 250 k-points) on 16 vCPUs (Intel Xeon), summing to 2.0 min.", "BoltzTraP2, band interpolation and Boltzmann transport, 2 runs (7 atoms, 12 bands): 20 s (416 irreducible k-points) and 21 s (456 irreducible k-points) on 4 vCPUs (Intel Xeon).", "BoltzTraP2, band interpolation and search for valleys (7 atoms, 12 bands, 416 irreducible k-points): 3 s on 4 vCPUs (Intel Xeon).", "Together these used 38 vCPU-minutes."]}}